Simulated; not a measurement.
{"formula": "BaMo4O8(PO4)2", "space_group": "I-42m", "property": "point defect", "of": {"defect": "Ta on Mo's site"}, "method": {"name": "HSE06 supercell at one k-point, with the atoms held where r²SCAN left them after a search in PBEsol, and corrected for its size", "program": "VASP 6.6.1, with our DFT code for the band gap and the permittivities, and pydefect 0.10.1 for the correction"}, "notes": ["Charges from +1 to −1 were calculated, in a supercell of 92 atoms whose images lie 10.6 Å apart. There, at one mean-value k-point, away from Γ, VASP relaxed nine defect structures with PBEsol, and then, with r²SCAN, the best at each charge that the defect held. A relaxation stops, often at its first step in the second functional, once it is predicted to gain under 4 meV more in the first or 8 meV in the second, and that gain is counted. One that runs out of steps may have up to 50 meV left. The size correction (after Kumagai and Oba) uses a static permittivity of 7.6 to 9.0 by axis.", "Where Ta has a partly filled d or f shell, its levels are less sure, since its structures and spins come from semilocal functionals, and a hybrid too can misplace such a shell.", "This Ta has no valence electron left to give once the defect's charge is −1, so at +1 the further holes are on the host's atoms. Only the nearest neighbours are listed, so longer bonds may be left out.", "The remaining notes are on the crystal's structure and ground state.", "The gap in r²SCAN is typically 20 to 30% too narrow, by our tests."], "caution": "Some of these results are doubtful; see the notes after them.", "values": {"host_band_gap_eV": 3.21, "stable_charges": [1, 0, -1], "transition_levels": [{"charges": "+1/0", "above_valence_band_eV": 0.72, "below_conduction_band_eV": 2.49}, {"charges": "0/-1", "above_valence_band_eV": 2.63, "below_conduction_band_eV": 0.58}]}, "structure": {"cell": {"a": 7.475, "c": 11.254}, "sites": [["Ba", "2a", 0, 0, 0], ["Mo", "8i", 0.1219, 0.1219, 0.3697], ["P", "4c", 0, 0.5, 0], ["O", "8i", 0.1291, 0.1291, 0.5865], ["O", "8i", 0.1411, 0.1411, 0.2211], ["O", "16j", 0.1144, 0.3744, 0.9222]], "relaxed_in": "r²SCAN", "starting_structure": "a measured one from the Crystallography Open Database"}, "ground_state": {"method": "r²SCAN", "program": "our DFT code", "energy_above_hull_meV_per_atom": 0, "magnetic_order": "none"}, "notes_on_the_results": {"notes": ["VASP then ran HSE06 on three of the defect's structures and on the perfect cell, with the atoms held. Those are the states that were stable in r²SCAN or might become so, with any other spin that lay lowest in PBEsol but that neither of the two could hold, and the hybrid hasn't tested any other charge. The valence-band top is the perfect cell's highest level, moved by r²SCAN's step from its k-point to the true top, and the gap of 3.2 eV is HSE06's by our DFT code.", "As the Fermi level rises through the gap, the defect's charge goes from +1 to 0, then −1. (+1/0) lies 0.72 eV above the valence-band top and 2.49 eV below the conduction-band bottom. (0/−1) lies 2.63 eV above the valence-band top and 0.58 eV below the conduction-band bottom.", "Counting from the valence-band top, the study from r²SCAN's energies, in the same gap, has (+1/0) at 0.96 eV; (0/−1) at 2.60 eV.", "At a charge of −1, it has 5 O at 1.78 to 2.10 Å, where Mo had 5 O at 1.69 to 2.06 Å. At a charge of 0, with one unpaired electron and 82% of the atoms' spin on one Mo, it has 5 O at 1.76 to 2.02 Å, where Mo had 5 O at 1.69 to 2.06 Å. At a charge of +1, it has 5 O at 1.75 to 2.02 Å, where Mo had 5 O at 1.69 to 2.06 Å.", "At a charge of 0, HSE06 leaves a force of 0.7 eV/Å, net of any in the perfect cell, on an atom, so that state might gain up to some tenths of an eV by relaxing.", "In the study in r²SCAN, the last hole at a charge of +1 is bound hardly more deeply, if at all, than one that traps itself in the perfect crystal, which gains 0.81 eV with its self-interaction avoided. So it may belong or pass to the host, and that charge may not be stable. In the study in r²SCAN, the last electron at a charge of −1 is bound hardly more deeply, if at all, than one that traps itself in the perfect crystal, which gains 0.57 eV with its self-interaction avoided. So it may belong or pass to the host, and that charge may not be stable. In such a compound of Mo, HSE06's gap may be too wide as well as too narrow, and the levels' depths err with it."], "on_the_method": {"known_error": "Only two deep acceptors' levels were checked, which were 0.06 and 0.13 eV deeper than measured."}}, "run_times": {"this_property": ["Our DFT code, r²SCAN single point (23 atoms, 3×3×3 k-mesh): 10 s on 4 vCPUs (AMD EPYC).", "Our DFT code, HSE06 single point with band energies (23 atoms, 3×3×3 k-mesh, bands at 5 k-points): 2.1 min on 16 vCPUs (AMD EPYC).", "Our DFT code, r²SCAN single point with band energies (23 atoms, 75 k-points, bands at 4 k-points): 17 s on 4 vCPUs (AMD EPYC).", "Our DFT code, r²SCAN DFPT Γ-point phonons, permittivity and Born charges with their ground state (23 atoms, 75 k-points, further k-points of its own for the field's response): 71 s on 16 vCPUs (AMD EPYC).", "pydefect, finite-size charge corrections, 10 runs: 2 to 3 s each on 4 vCPUs (AMD EPYC), summing to 28 s.", "Its runs, timed or not, include those on the perfect crystal, and the semilocal search for the defect's structures."]}}